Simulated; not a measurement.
{"material": "amorphous SiO₂/largely crystalline HfO₂ with an oxide layer of 75% Y and 25% B", "family": "dipole layers between amorphous silica and largely crystalline hafnia", "design": {"dopant": "Y", "codopant": "B", "share": 25}, "added_cations_1e14_per_cm2": {"B": 1.81, "Y": 5.44}, "method": "Learned potentials made this structure. NEP89 quenched the two films, and PET-MAD relaxed them, and then, with every mass set to 25 u, melted the middle of the stack at 5000 K, held it at 3200 K for 4.5 ps, cooled it to 1400 K in 9 ps and then to 100 K, and relaxed it. r²SCAN at 500 eV (PAW, Γ point, dipole correction) then relaxed it for up to 12 steps, towards 0.12 eV/Å. Atoms tagged 0 stayed where the potentials put them, and those tagged 2 moved as one body. The undoped stacks' and crystalline oxides' values were calculated beforehand in the DFT code, with the same PAW files. A threshold shift is the vacuum step of a blank, which is the same stack with a layer of HfO₂, less this stack's.", "check_against_measurements": "This method missed its check: for six elements, differences between mean shifts were 0.32 V off, where 0.25 was allowed and predicting no change gives 0.44. That supports a large change's direction, and not its size. The other quantities are unchecked. No measured shift was compared for B. Measured with Y alone, in other stacks: −0.14 V for 0.1 nm of its oxide, and −0.22 V for 0.7 nm (Zheng et al., IEEE Transactions on Electron Devices, 2022).", "limits": "There is no silicon channel, gate metal or fixed charge, and the layer was put at the interface by hand. The potentials have no explicit long-range electrostatics. PET-MAD's energies favour large dipoles more than r²SCAN's do, so it probably exaggerates differences between layers. The slab's free faces can set its gap. The melt's height is fixed by an assumed volume for each oxide, which the added thickness mostly repeats.", "note": "This is one small glass. Its step scatters from glass to glass by 0.6 to 1.2 V, depending on the layer, so only the mean of many is a prediction. A state's shares are as the DFT code divides it among the atoms, and another division would give other shares.", "zero_of_the_shifts": "The blank only adds HfO₂ to HfO₂, which should shift nothing, yet its vacuum step lies 0.26 ± 0.05 V from that of the stack with no layer, for an unknown cause. So the zero of these shifts is unsure by about that much, and those from the blank were mostly more negative than the measured ones.", "threshold_shift_of_all_cells_V": {"mean": -0.289, "standard_error": 0.069, "cells": 127, "mean_from_the_stack_with_no_layer": -0.021}, "r2SCAN": {"vacuum_step_hafnia_less_silica_eV": -1.789, "slab_gap_eV": 4.234, "highest_filled_state_shares": {"Si": 0.0, "O": 0.94, "Hf": 0.05, "Y": 0.01, "B": 0.0}, "lowest_empty_state_shares": {"Si": 0.0, "O": 0.39, "Hf": 0.61, "Y": 0.0, "B": 0.0}, "threshold_shift_V": 0.162, "largest_force_left_eV_per_angstrom": 0.074, "dopants": {"B": {"effective_coordination_number": 2.96, "oxygen_bond_angstrom": 1.371, "share_of_its_oxygens_on_Si": 0.17, "share_of_its_oxygens_on_Hf": 0.67}, "Y": {"effective_coordination_number": 4.84, "oxygen_bond_angstrom": 2.242, "share_of_its_oxygens_on_Si": 0.48, "share_of_its_oxygens_on_Hf": 0.57}}, "Si_O_Si_bridges": 42, "oxygens_on_one_Si": 12, "O_O_bonds": 0}, "structure_from_the_learned_potentials": {"cell_angstrom": [10.5, 10.5, 29.0], "elements": "Si Si O O Si O O Si O Si Si Si O O O O Si Si O O O O Si O O O O O Si O Si O O O O O Si O Si O Si O O O O O O O O O Si O Si Si Si Si O Si O O O O O Si Si O O O O O O Si O O O O O O Hf O O O O O Hf O O Hf O Hf O O Hf O O O Hf Hf O Hf Hf O O Hf O O O O Hf Hf O Hf Hf Hf O O O O Hf O O O O O O O Hf O Hf Hf O O Hf O O O O Hf Hf Hf O Hf O O O Y Y Y Y O O O Y O O O O B O O Y B O O", "tags": "10011110111001011101001010100101101010011100011111101000111000010011101011221221211222222111112112122221121222212121111222111111212221212121112211111111111111111111", "positions_angstrom": [[1.5, 1.061, 14.519], [10.06, 7.42, 6.231], [2.42, 7.739, 7.37], [6.373, 8.943, 13.768], [2.254, 1.438, 11.855], [0.7, 3.453, 9.45], [6.791, 4.039, 10.702], [6.4, 3.985, 6.778], [6.638, 0.617, 10.913], [3.119, 7.975, 12.543], [9.476, 10.216, 13.461], [7.18, 6.887, 5.925], [9.618, 8.591, 7.283], [3.979, 9.151, 11.908], [2.889, 2.609, 8.294], [0.715, 9.329, 9.767], [0.927, 3.748, 11.053], [7.871, 3.806, 9.473], [6.654, 5.325, 5.835], [0.878, 2.303, 11.837], [2.307, 5.9, 5.574], [6.117, 7.909, 5.194], [6.588, 5.416, 11.574], [0.992, 3.598, 6.768], [4.231, 4.865, 9.742], [8.722, 7.001, 5.365], [9.974, 7.288, 10.842], [6.251, 1.048, 8.341], [8.091, 9.01, 7.648], [7.594, 10.334, 15.963], [3.432, 8.661, 8.22], [2.315, 0.722, 10.431], [1.54, 8.198, 12.146], [0.709, 1.144, 8.215], [10.346, 4.737, 11.769], [4.889, 4.062, 7.347], [9.355, 5.817, 11.09], [2.571, 5.163, 8.048], [4.986, 8.916, 5.819], [3.715, 7.715, 9.525], [1.542, 0.082, 9.162], [8.039, 5.998, 12.037], [0.806, 8.001, 5.327], [0.138, 6.085, 6.992], [6.625, 2.439, 6.196], [3.723, 2.088, 12.164], [8.009, 0.474, 13.555], [2.275, 0.36, 15.75], [8.253, 2.203, 9.498], [8.935, 5.022, 9.739], [4.278, 6.42, 10.324], [2.778, 10.134, 8.212], [0.31, 8.636, 11.196], [1.266, 2.675, 8.102], [3.678, 4.028, 8.414], [6.469, 0.862, 6.717], [5.874, 6.552, 10.643], [6.839, 10.264, 14.547], [10.371, 0.886, 14.277], [7.447, 4.266, 7.977], [7.717, 10.283, 6.66], [4.834, 8.659, 7.426], [3.55, 8.438, 5.133], [7.353, 0.772, 9.516], [1.484, 5.181, 6.822], [7.299, 7.582, 7.41], [2.338, 4.323, 11.444], [8.05, 9.808, 9.096], [9.94, 9.798, 11.976], [5.354, 0.035, 5.792], [5.726, 5.191, 12.933], [2.321, 7.546, 5.755], [10.009, 0.049, 17.108], [0.479, 2.855, 19.099], [3.672, 4.318, 23.816], [6.117, 7.812, 23.864], [10.135, 7.996, 19.76], [6.437, 6.06, 22.052], [7.554, 0.812, 22.332], [5.484, 0.674, 14.561], [3.716, 6.057, 21.856], [0.282, 5.605, 18.979], [2.586, 7.816, 20.227], [8.97, 9.56, 21.855], [7.554, 4.311, 22.338], [8.924, 7.812, 23.813], [3.67, 0.813, 23.807], [2.305, 7.809, 22.334], [6.112, 0.808, 23.857], [1.69, 4.281, 18.307], [10.239, 0.524, 19.615], [2.032, 9.445, 18.239], [1.176, 7.557, 18.618], [0.474, 2.369, 16.461], [8.918, 0.814, 23.808], [7.814, 0.834, 20.23], [1.13, 0.909, 18.169], [10.218, 6.06, 23.441], [7.675, 7.706, 20.26], [2.305, 4.311, 22.338], [4.97, 9.558, 23.435], [6.436, 2.562, 22.05], [1.19, 9.561, 22.054], [3.949, 2.316, 19.741], [8.374, 2.749, 17.974], [6.116, 4.307, 23.867], [7.585, 7.486, 16.012], [8.964, 2.565, 21.856], [4.967, 6.059, 23.443], [2.302, 0.812, 22.336], [3.715, 2.568, 21.857], [8.967, 6.15, 19.763], [7.557, 7.81, 22.337], [6.851, 4.152, 17.895], [1.186, 6.06, 22.047], [1.85, 2.705, 14.579], [4.341, 10.21, 17.516], [7.988, 5.938, 18.056], [9.137, 2.36, 19.783], [8.922, 4.318, 23.813], [3.718, 9.558, 21.851], [1.185, 2.561, 22.046], [5.01, 8.05, 19.294], [5.609, 5.622, 18.765], [2.966, 4.315, 20.005], [8.047, 4.253, 20.13], [9.146, 8.736, 16.356], [5.014, 7.645, 16.5], [10.217, 9.56, 23.443], [3.993, 6.282, 19.725], [0.867, 7.808, 23.863], [0.861, 0.812, 23.865], [4.967, 2.561, 23.442], [2.787, 2.346, 17.955], [0.865, 4.308, 23.864], [5.322, 2.929, 18.351], [3.674, 7.811, 23.806], [3.835, 9.706, 19.51], [10.216, 2.561, 23.44], [6.498, 7.441, 17.873], [6.684, 2.791, 16.038], [8.775, 9.576, 19.762], [6.441, 9.559, 22.044], [8.964, 6.062, 21.855], [2.102, 0.439, 13.144], [4.597, 1.6, 16.496], [3.178, 8.802, 16.191], [8.842, 1.652, 16.118], [5.961, 6.988, 14.645], [1.685, 4.405, 16.276], [5.007, 0.708, 19.986], [3.43, 7.77, 14.14], [5.16, 0.275, 12.318], [4.649, 3.491, 14.989], [2.711, 6.206, 18.16], [9.533, 8.94, 14.413], [2.439, 0.851, 20.067], [1.324, 3.219, 15.782], [3.568, 6.528, 11.819], [0.383, 7.813, 16.826], [3.724, 4.163, 12.996], [5.85, 3.803, 15.532], [7.905, 8.94, 18.093], [6.233, 5.033, 16.013]]}, "structure_after_r2SCAN": {"cell_angstrom": [10.5, 10.5, 29.0], "elements": "Si Si O O Si O O Si O Si Si Si O O O O Si Si O O O O Si O O O O O Si O Si O O O O O Si O Si O Si O O O O O O O O O Si O Si Si Si Si O Si O O O O O Si Si O O O O O O Si O O O O O O Hf O O O O O Hf O O Hf O Hf O O Hf O O O Hf Hf O Hf Hf O O Hf O O O O Hf Hf O Hf Hf Hf O O O O Hf O O O O O O O Hf O Hf Hf O O Hf O O O O Hf Hf Hf O Hf O O O Y Y Y Y O O O Y O O O O B O O Y B O O", "tags": "10011110111001011101001010100101101010011100011111101000111000010011101011221221211222222111112112122221121222212121111222111111212221212121112211111111111111111111", "positions_angstrom": [[1.484, 0.806, 14.479], [10.06, 7.42, 6.231], [2.42, 7.739, 7.37], [6.397, 8.677, 13.709], [2.231, 1.352, 11.856], [0.699, 3.415, 9.462], [6.804, 3.993, 10.653], [6.4, 3.985, 6.778], [6.656, 0.615, 10.915], [3.099, 7.885, 12.492], [9.438, 10.004, 13.408], [7.18, 6.887, 5.925], [9.618, 8.591, 7.283], [3.976, 9.052, 11.861], [2.889, 2.609, 8.294], [0.728, 9.286, 9.723], [0.941, 3.672, 11.062], [7.895, 3.759, 9.444], [6.654, 5.325, 5.835], [0.864, 2.235, 11.865], [2.307, 5.9, 5.574], [6.117, 7.909, 5.194], [6.612, 5.362, 11.526], [0.992, 3.598, 6.768], [4.244, 4.836, 9.739], [8.722, 7.001, 5.365], [9.989, 7.214, 10.753], [6.251, 1.048, 8.341], [8.091, 9.01, 7.648], [7.552, 10.021, 15.935], [3.432, 8.661, 8.22], [2.296, 0.704, 10.406], [1.527, 8.113, 12.088], [0.709, 1.144, 8.215], [10.396, 4.707, 11.761], [4.889, 4.062, 7.347], [9.388, 5.751, 11.057], [2.571, 5.163, 8.048], [4.986, 8.916, 5.819], [3.734, 7.684, 9.499], [1.528, 0.066, 9.142], [8.065, 5.924, 11.995], [0.806, 8.001, 5.327], [0.138, 6.085, 6.992], [6.625, 2.439, 6.196], [3.718, 1.961, 12.174], [7.98, 0.274, 13.57], [2.229, 0.069, 15.709], [8.281, 2.163, 9.467], [8.978, 4.946, 9.718], [4.295, 6.393, 10.302], [2.778, 10.134, 8.212], [0.31, 8.558, 11.125], [1.266, 2.675, 8.102], [3.678, 4.028, 8.414], [6.469, 0.862, 6.717], [5.89, 6.522, 10.636], [6.809, 9.991, 14.513], [10.359, 0.641, 14.227], [7.447, 4.266, 7.977], [7.717, 10.283, 6.66], [4.834, 8.659, 7.426], [3.55, 8.438, 5.133], [7.357, 0.756, 9.511], [1.484, 5.181, 6.822], [7.299, 7.582, 7.41], [2.378, 4.197, 11.422], [8.044, 9.791, 9.096], [9.904, 9.683, 11.906], [5.354, 0.035, 5.792], [5.746, 5.075, 12.872], [2.321, 7.546, 5.755], [10.03, -0.278, 16.949], [0.479, 2.43, 19.059], [3.695, 3.885, 23.741], [6.141, 7.379, 23.788], [10.144, 7.569, 19.695], [6.46, 5.628, 21.976], [7.577, 0.38, 22.256], [5.445, 0.387, 14.531], [3.74, 5.624, 21.78], [0.274, 5.2, 18.9], [2.586, 7.413, 20.152], [8.994, 9.127, 21.779], [7.578, 3.879, 22.262], [8.948, 7.38, 23.737], [3.694, 0.38, 23.731], [2.329, 7.377, 22.258], [6.136, 0.375, 23.781], [1.675, 3.875, 18.258], [10.223, 0.087, 19.468], [2.033, 9.043, 18.149], [1.172, 7.152, 18.529], [0.449, 2.115, 16.412], [8.942, 0.382, 23.733], [7.827, 0.402, 20.165], [1.131, 0.521, 18.051], [10.242, 5.627, 23.365], [7.677, 7.281, 20.176], [2.329, 3.879, 22.262], [4.994, 9.125, 23.36], [6.459, 2.13, 21.974], [1.214, 9.128, 21.978], [3.948, 1.906, 19.673], [8.366, 2.349, 17.909], [6.14, 3.874, 23.792], [7.599, 7.138, 15.937], [8.988, 2.133, 21.78], [4.991, 5.626, 23.368], [2.326, 0.379, 22.261], [3.739, 2.135, 21.782], [8.973, 5.733, 19.687], [7.58, 7.377, 22.262], [6.857, 3.772, 17.838], [1.21, 5.627, 21.971], [1.857, 2.431, 14.556], [4.323, 9.926, 17.465], [8.002, 5.538, 17.976], [9.13, 1.93, 19.7], [8.946, 3.885, 23.738], [3.742, 9.125, 21.776], [1.209, 2.128, 21.971], [5.004, 7.661, 19.2], [5.612, 5.239, 18.698], [2.961, 3.903, 19.953], [8.039, 3.832, 20.06], [9.141, 8.412, 16.259], [5.016, 7.344, 16.44], [10.241, 9.127, 23.367], [3.989, 5.888, 19.646], [0.891, 7.375, 23.788], [0.885, 0.379, 23.79], [4.991, 2.128, 23.367], [2.785, 1.983, 17.876], [0.889, 3.875, 23.788], [5.325, 2.537, 18.291], [3.698, 7.378, 23.73], [3.842, 9.32, 19.436], [10.24, 2.128, 23.365], [6.508, 7.052, 17.795], [6.687, 2.512, 15.962], [8.788, 9.149, 19.694], [6.465, 9.126, 21.968], [8.988, 5.63, 21.78], [2.089, 0.27, 13.075], [4.576, 1.315, 16.432], [3.189, 8.506, 16.135], [8.834, 1.341, 16.016], [5.976, 6.739, 14.587], [1.707, 4.126, 16.239], [5.006, 0.306, 19.963], [3.384, 7.648, 14.08], [5.152, 0.173, 12.273], [4.672, 3.228, 14.888], [2.709, 5.799, 18.106], [9.496, 8.693, 14.31], [2.446, 0.445, 19.973], [1.319, 2.952, 15.738], [3.554, 6.451, 11.772], [0.327, 7.453, 16.77], [3.765, 4.027, 12.959], [5.853, 3.535, 15.468], [7.927, 8.55, 18.015], [6.215, 4.752, 15.982]]}, "run_times": ["melt and quench of 2 cells with the learned potential PET-MAD, 64 runs (164 atoms): 1,966 to 5,581 s each on 4 vCPUs (AMD EPYC, Intel Xeon).", "r²SCAN relaxation, 127 runs (164 atoms): 121 to 955 s each on 16 vCPUs (AMD EPYC, Intel Xeon).", "HSE06 single point, 4 runs (164 atoms): 541 to 671 s each on 16 vCPUs (AMD EPYC)."]}